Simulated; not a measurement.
{"formula": "CsTlCl4", "space_group": "P2_1/c", "property": "orbital make-up of the electronic states", "method": {"name": "r²SCAN+rVV10, with Löwdin's projections of the states", "program": "our DFT code", "known_error": "In our tests on 61 crystals, our DFT code and VASP agreed within 0.05 eV on a centre and 1 point on a share nine times in ten, but another choice of orbitals often changes a share by 10 to 60% of itself, and typically moves a centre by 0.1 eV, or by 0.3 for an early metal's d and 0.7 for a metal's p."}, "notes": ["Our DFT code projects the states on free atoms' orbitals, made orthogonal by Löwdin's method, and our own script averages over energy, so counts and shares are approximate.", "A shell's centre is the mean energy of the middle 80% of its filled states, over all its element's atoms, and its marks are the means around their 10% and 90% points. Its count includes its share of the bonds, so a formally empty shell has one too.", "Energies are from the valence-band top, and states are counted down to −17 eV. A shell may have gaps between its marks, so its centre is a mean and needn't be a level. Weight in a distant band can pull a mark far out, and the centre too.", "The shares of the highest filled and the lowest empty state are means over any states that are degenerate with them. Those within 0.3 eV can differ, since a flatter band nearby can outweigh that state.", "The rest of the states lies in shells that aren't named, such as most elements' outer s, or in no orbital, as between the atoms. Most metals' empty p shells aren't projected on, so their neighbours' counts and shares take in part of that weight.", "The empty d shell of Cs isn't projected on, so the other atoms' shares take in part of that weight.", "These states are calculated without spin–orbit coupling, which would split Cs 5p and Tl 6p.", "The remaining notes are on the crystal's structure and ground state.", "The gap of a halide in r²SCAN+rVV10 is typically 25 to 35% too narrow, by our tests."], "caution": "The crystal's structure or ground state is in some doubt; see the notes after the results.", "structure": {"cell": {"a": 9.014, "b": 9.724, "c": 11.975, "beta": 129.2}, "sites": [["Cs", "4e", 0.2263, 0.1542, 0.2941], ["Tl", "4e", 0.2434, 0.7076, 0.1693], ["Cl", "4e", -0.0451, 0.6511, 0.5659], ["Cl", "4e", 0.2288, 0.5212, 0.2951], ["Cl", "4e", 0.2415, 0.6569, -0.0327], ["Cl", "4e", 0.4848, 0.1354, 0.6786]], "relaxed_in": "r²SCAN+rVV10", "starting_structure": "a calculated one from the Alexandria database"}, "values": {"filled_shells": {"Cs 5p": {"electrons_per_atom": 6.0, "centre_eV": -5.62, "lower_mark_eV": -5.7, "upper_mark_eV": -5.4}, "Tl 6s": {"electrons_per_atom": 1.0, "centre_eV": -5.71, "lower_mark_eV": -13.7, "upper_mark_eV": -4.7}, "Tl 6p": {"electrons_per_atom": 1.3, "centre_eV": null, "lower_mark_eV": null, "upper_mark_eV": -1.4}, "Cl 3p": {"electrons_per_atom": 5.5, "centre_eV": -0.92, "lower_mark_eV": -2.8, "upper_mark_eV": -0.2}}, "shares_within_0.3_eV_of_the_valence_band_top_percent": {"Cl 3p": 98, "the rest": 2}, "shares_within_0.3_eV_of_the_conduction_band_bottom_percent": {"Cl 3p": 46, "Tl 6s": 40, "Tl 6p": 1, "the rest": 13}, "shares_of_the_highest_filled_state_percent": {"Cl 3p": 98, "the rest": 2}, "shares_of_the_lowest_empty_state_percent": {"Cl 3p": 42, "Tl 6s": 36, "the rest": 21}}, "ground_state": {"method": "r²SCAN+rVV10", "program": "our DFT code", "energy_above_hull_meV_per_atom": 46, "magnetic_order": "none"}, "notes_on_the_results": {"notes": ["Part of Tl 6p lies far down, among the s bands, which pull its lower mark down to −13.7 eV, and can pull its centre too, which comes out at −5.68 eV, so neither is given as a value.", "The highest energy at which Cs 5p holds most of the states is −5.52 eV, and the next band begins 0.50 eV above that.", "The remaining notes are on the crystal's structure and ground state.", "The crystal's relaxation moved far from the starting structure.", "Another structure of this formula, one built by analogy with a form of CsTlBr₄, in space group P2_12_12_1, lies 16 meV per atom below the crystal."]}, "run_times": {"this_property": ["Our DFT code, r²SCAN+rVV10 single point with density of states (24 atoms, 3×3×3 k-mesh, 252-point k-mesh for the density of states): 2.5 min on 16 vCPUs (Intel Xeon)."]}}